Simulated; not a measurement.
{"formula": "CaCuSi", "space_group": "I4_1md", "property": "optical response and colour of a metal", "method": {"name": "r²SCAN", "program": "dft", "known_error": "In our tests on 21 metals, its reflectance near 633 nm missed the measured one by 4 percentage points in the median, but by 19 to 28 in copper, TiN and AuAl₂, and in an earlier test by 38 in VN."}, "notes": ["The spectrum is that of independent particles, without local fields or spin–orbit coupling. The free electrons' damping isn't calculated, but taken as 0.1 eV. The transitions between bands are smeared by 0.1 eV, and their lifetimes, which would smooth peaks and dips, are left out.", "A reflectance is a flat surface's at normal incidence, and the colour is that of its mirror reflection in daylight. They and ε are means over polarisations. The film is free-standing and has that mean ε, and the sunlight is AM1.5G. The sphere is far smaller than the wavelength, and a value for a range is a mean over photon energy.", "r²SCAN puts the filled d bands of Cu too high, so any transitions from them begin too low, in a true metal by some tenths of an eV.", "The lowest plasmon is taken as the first energy at which ε₁ rises through zero with an ε₂ under 2, or under 5 if that zero is sharp. The strongest peak of energy loss can lie far higher."], "caution": "The crystal's structure or ground state is in some doubt; see the notes after the results.", "values": {"unscreened_plasma_energy_of_free_electrons_eV": 4.68, "least_unscreened_plasma_energy_over_polarisations_eV": 4.48, "polarisation_of_plasmon_and_onset": "along c", "lowest_plasmon_eV": 3.47, "interband_onset_eV": null, "width_of_clear_window_above_plasmon_eV": 0.0, "reflectance_percent": {"450 nm": 50, "550 nm": 61, "633 nm": 60, "650 nm": 58}, "permittivity_at_633_nm": {"ε1": -7.4, "ε2": 15}, "interband_ε2": {"0.5 eV": 15, "0.75 eV": 9.0, "1 eV": 9.4, "1.25 eV": 21, "1.5 eV": 21, "2 eV": 14, "3 eV": 4.7, "5 eV": 7.6}, "plasmonic_quality_−ε1/ε2_at_633_nm": 0.49, "colour_CIELAB": {"L*": 82, "a*": -4, "b*": 10, "C*": 11}, "sunlight_absorbed_by_an_opaque_piece_percent": 43, "daylight_through_a_10_nm_film_percent": 37, "width_of_hyperbolic_range_eV": 0.0, "absorption_of_a_small_sphere_in_water_um2_per_um3": {"400 to 700 nm": 29, "700 to 1350 nm": 8.6}, "mean_interband_ε2_from_800_to_2500_nm": 15}, "structure": {"cell": {"a": 4.133, "c": 13.874}, "sites": [["Ca", "4a", 0, 0, 0], ["Cu", "4a", 0, 0, 0.414], ["Si", "4a", 0, 0, 0.5831]], "relaxed_in": "r²SCAN", "starting_structure": "a calculated one from the Alexandria database"}, "ground_state": {"method": "r²SCAN", "program": "dft", "energy_above_hull_meV_per_atom": 11, "magnetic_order": "none"}, "notes_on_the_results": {"notes": ["The free electrons' plasma energy is 4.68 eV (4.5 across c and 5.1 along c). The plasmon is given for light polarised along c, where the crystal conducts best. That polarisation's ε₁ first rises through zero at 1.01 eV, but with an ε₂ of 21 that is too damped to count as a plasmon. The lowest zero that is sharp, or has little loss, is the plasmon at 3.47 eV. By axis, the lowest plasmons are: none under 8 eV (a zero at 1.06 eV is too damped) across c and 3.47 eV (a zero at 1.01 eV is too damped) along c.", "Up to 8 eV, the mean ε₂ of the transitions between bands has local peaks of 21 at 1.4 eV and 7.6 at 5.0 eV. For light polarised along c, the ε₂ of the transitions between bands is already over 1 at 0.3 eV, the lowest energy that is looked at, so no onset is given. It is over 1 at the plasmon, so no clear window, in which it would stay under 1, opens there.", "At 633 nm, by axis, ε is 2.4 + 16i across c and −27 + 14i along c. Depending on the polarisation, it reflects 47% across c and 85% along c, a contrast of 37 points by the unrounded values.", "Between 0.5 and 5 eV, a small sphere of it in water absorbs with its most prominent peak at 3.13 eV, where its cross-section for each volume is 65 μm² per μm³ and ε is −3.1 + 2.5i for the polarisation that absorbs most. The sphere's plasmon needs ε₁ near −3.5 and a small ε₂.", "From 2.88 eV to 3.46 eV, ε₁ is negative for one polarisation and positive for another, and that is the widest of several such stretches. But to count as hyperbolic it has to be larger in size than ε₂ in both, and no such range is 0.05 eV wide. Within that stretch it comes nearest at 3.08 eV, where ε is 1.7 + 6.3i across c and −3.5 + 2.6i along c.", "The remaining notes are on the crystal's structure and ground state.", "Another structure of this formula, one built by analogy with a form of CaCuSn, in space group Imm2, lies 9 meV per atom below the crystal."]}, "run_times": {"this_property": ["r²SCAN single point with independent-particle optics (6 atoms, 512 k-points, 79 bands, k·p interpolation between the k-points): 95 s on 4 vCPUs (Intel Xeon)."]}}